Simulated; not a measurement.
{"formula": "Pd5Sb", "space_group": "Cmmm", "property": "plasma frequency and Fermi velocity", "method": {"name": "r²SCAN", "program": "The DFT code and BoltzTraP2 26.3.1", "known_error": "In our tests on 28 metals, its plasma frequencies missed the measured ones by 13% in the median and were mostly too high, most of all in the magnets Fe and FeSn, at 1.7 and 2.6 times the measured."}, "notes": ["BoltzTraP2 interpolated the bands from 904 irreducible k-points. The sums over the Fermi surface are at 300 K, without spin–orbit coupling. The plasma frequency is Drude's, unscreened. All electrons are taken to have one mean free path λ, which isn't calculated. Correlations that make electrons heavier are left out."], "structure": {"cell": {"a": 4.12, "b": 11.369, "c": 4.031}, "sites": [["Pd", "2a", 0, 0, 0], ["Pd", "4i", 0, 0.3348, 0], ["Pd", "4j", 0, 0.1662, 0.5], ["Sb", "2c", 0.5, 0, 0.5]], "relaxed_in": "r²SCAN", "starting_structure": "a calculated one from the Alexandria database"}, "values": {"plasma_frequency_eV": 4.54, "rms_fermi_velocity_1e5_m_per_s": 4.75, "resistivity_times_mean_free_path_1e-16_ohm_m2": 12.5, "lowest_plasma_frequency_eV": 4.16, "highest_plasma_frequency_eV": 4.99, "resistivity_times_mean_free_path_along_best_axis_1e-16_ohm_m2": 10.6, "resistivity_times_mean_free_path_along_worst_axis_1e-16_ohm_m2": 14.3}, "ground_state": {"method": "r²SCAN", "program": "dft", "energy_above_hull_meV_per_atom": 23, "magnetic_order": "none"}, "notes_on_the_results": {"notes": ["The plasma frequency is 4.99 eV along b, 4.43 along c and 4.16 along a, with a root mean square of 4.54. On their own k-mesh, these sums have 0.55 states per eV and atom at the Fermi level.", "The resistivity times λ is 10.6 × 10⁻¹⁶ Ω m² along b, 13.1 along c and 14.3 along a, with a harmonic mean of 12.5.", "The remaining notes are on the crystal's structure and ground state.", "The crystal lies 23 meV per atom above another structure of this formula, one built by analogy with a form of Pd₅As, in space group C2/m."]}, "run_times": {"this_property": ["r²SCAN single point with band energies, 3 runs (6 atoms, 480 k-points): from 31 s to 45 s (both of those: bands at 320 k-points) on 4 vCPUs (Intel Xeon), summing to 1.9 min.", "r²SCAN single point with band energies, 2 runs (6 atoms, 480 k-points): 11 s (bands at 347 k-points) and 13 s (bands at 904 k-points) on 16 vCPUs (Intel Xeon).", "BoltzTraP2, band interpolation and Boltzmann transport, 3 runs (6 atoms, 5 bands): from 5 s (149 irreducible k-points) to 9 s (904 irreducible k-points) on 4 vCPUs (AMD EPYC), summing to 20 s.", "Together these used 15 vCPU-minutes."]}}